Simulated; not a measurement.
{"formula": "K6Na3GaSb4", "space_group": "P6_3/mmc", "property": "point defect", "of": {"defect": "Ba on K's site"}, "method": {"name": "HSE06 supercell at one k-point, with the atoms held where r²SCAN+rVV10 left them after a search in PBEsol, and corrected for its size", "program": "VASP 6.6.1, with our DFT code for the band gap and the permittivities, our DFT code for the step to the valence-band top, and pydefect 0.10.1 for the correction", "known_error": "Twenty donors' levels were 0.13 eV from measured ones on average, but the eight deeper than 0.1 eV were 0.3 off and the worst 1.2. Any check of this hybrid's levels against measurement, here or in the notes, used r²SCAN's step from the supercell's highest filled level to the valence-band top. None was repeated with the hybrid's own step, which is used here. That step is calculated in our DFT code, and is taken to be the same in VASP."}, "notes": ["Charges from +1 to −3 were calculated, in a supercell of 56 atoms whose images lie 10.1 Å apart. There, at one mean-value k-point, away from Γ, VASP relaxed 20 defect structures with PBEsol, and then, with r²SCAN+rVV10, the best at each charge that the defect held. A relaxation stops, often at its first step in the second functional, once it is predicted to gain under 4 meV more in the first or 8 meV in the second, and that gain is counted. One that runs out of steps may have up to 50 meV left. The size correction (after Kumagai and Oba) uses a static permittivity of 9.8 to 12.2 by axis.", "Only the nearest neighbours are listed, so longer bonds may be left out.", "The remaining notes are on the crystal's structure and ground state.", "Without spin–orbit coupling, a narrow gap in r²SCAN+rVV10 of a compound of Sb, Te, Hg or Tl can be too wide as well as too narrow."], "caution": "Some of these results are doubtful; see the notes after them.", "structure": {"cell": {"a": 10.103, "c": 10.422}, "sites": [["K", "12k", 0.208, 0.416, 0.5384], ["Na", "6h", 0.1153, 0.2306, 0.25], ["Ga", "2c", "1/3", "2/3", 0.25], ["Sb", "2a", 0, 0, 0], ["Sb", "6h", 0.482, 0.964, 0.25]], "relaxed_in": "r²SCAN+rVV10", "starting_structure": "a calculated one from the Materials Project"}, "values": {"host_band_gap_eV": 1.38, "stable_charges": [1, 0], "further_charges_may_be_stable": true, "transition_levels": [{"charges": "+1/0", "above_valence_band_eV": null, "below_conduction_band_eV": null}]}, "ground_state": {"method": "r²SCAN+rVV10", "program": "our DFT code", "energy_above_hull_meV_per_atom": 0, "magnetic_order": "none"}, "notes_on_the_results": {"notes": ["VASP then ran HSE06 on five of the defect's structures and on the perfect cell, with the atoms held. Those are the states that were stable in r²SCAN or might become so, and the hybrid hasn't tested any other charge. The valence-band top is the perfect cell's highest level, moved by HSE06's own step from its k-point to the true top, and the gap of 1.4 eV is HSE06's by our DFT code. These values leave out spin–orbit coupling, which narrows the ground state's gap by 0.07 eV. The step from the perfect cell's highest filled level to the valence-band top is 0.22 eV, by two HSE06 runs in our DFT code on r²SCAN+rVV10's structures: the perfect supercell at its one k-point, and the crystal's own cell on a k-mesh. Having only one k-point shifts that level, usually downwards through the exact exchange, and counting the step from it cancels that error.", "As the Fermi level rises through the gap, the defect's charge goes from +1 to 0. (+1/0) isn't settled: at a charge of 0, the study in r²SCAN, with self-interaction taken out, traps its electron, and the hybrid binds it less than that study does, and by under 0.6 eV if at all, on a structure from that study. It isn't known whether the defect can turn negative.", "Counting from the valence-band top, the study from r²SCAN+rVV10's energies, in the same gap, has (+1/0) at 1.04 eV. That study's energy at a charge of 0 isn't plain r²SCAN's, whose self-interaction tends to spread a carrier. The trapped electron's energy is taken from its orbital, as calculated in the same structure without that carrier. Not all of that study's levels are settled.", "At a charge of +1, it has 5 Sb at 3.50 to 3.80 Å, 3 Na at 3.52 to 3.91 Å, 1 Ga at 3.74 Å and 5 K at 3.78 to 4.48 Å, where K had 3 Na at 3.42 to 3.85 Å, 5 Sb at 3.61 to 3.86 Å, 1 Ga at 3.72 Å and 5 K at 3.73 to 4.41 Å.", "With self-interaction taken out, the study in r²SCAN traps an electron 0.34 eV from the conduction-band bottom, at a charge of 0. Methods can differ by half an eV or more on such a carrier, even on one structure.", "These further numbers aren't settled. A state at a charge of 0 isn't counted, since a carrier is bound less than in r²SCAN with its self-interaction taken out. If it is counted, then by HSE06's own states, at +1, 0, −1 and −2, (+1/0) lies 0.07 eV below the conduction-band bottom.", "No starting structure put a second electron into the first one's distortion, so a state with two may lie lower than any here, which would deepen its level or add one."]}, "run_times": {"this_property": ["Our DFT code, r²SCAN single point (28 atoms, 3×3×3 k-mesh): 24 s on 4 vCPUs (AMD EPYC).", "Our DFT code, r²SCAN single point (28 atoms, 4×4×4 k-mesh): 7 s on 16 vCPUs (AMD EPYC).", "Our DFT code, r²SCAN single point with band energies, 3 runs (28 atoms, 3×3×3 k-mesh): from 12 s (bands at 6 k-points) to 18 s (bands at 18 k-points) on 16 vCPUs (AMD EPYC), summing to 45 s.", "Our DFT code, r²SCAN single point with band energies (28 atoms, 3×3×3 k-mesh, bands at 4 k-points): 36 s on 4 vCPUs (AMD EPYC).", "Our DFT code, HSE06 single point with band energies (28 atoms, 2×2×2 k-mesh, bands at 1 k-point): 2.2 min on 32 vCPUs (AMD EPYC).", "Our DFT code, r²SCAN DFPT Γ-point phonons, permittivity and Born charges with their ground state (28 atoms, 3×3×3 k-mesh, 4×4×4 k-mesh for the density and further k-points of its own for the field's response): 5.2 min on 16 vCPUs (AMD EPYC).", "pydefect, finite-size charge corrections, 32 runs: 2 to 4 s each on 4 vCPUs, summing to 81 s.", "Our DFT code, HSE06 single point of the perfect supercell for the step to the valence-band top (56 atoms, 1 k-point): 12 s on 16 vCPUs (Intel Xeon).", "Our DFT code, HSE06 single point with band edges for the step to the valence-band top (28 atoms, 27 k-points): 21 s on 16 vCPUs (Intel Xeon).", "Its runs, timed or not, include those on the perfect crystal, and the semilocal search for the defect's structures."]}}